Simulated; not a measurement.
{"formula": "Cu2O", "space_group": "Imma", "property": "surface energy and work function", "of": {"face": "(1 1 0)", "terminations": ["half a plane of O, with 2 Cu at 1.24 Å beneath it as cut", "half a plane of O, with 2 Cu at 1.24 Å beneath it as cut"]}, "method": {"name": "r²SCAN on a slab", "program": "dft", "known_error": "In our r²SCAN tests, work functions were 0.2 eV too low on average and up to 0.7 (37 faces of 16 crystals), and five elements' mean surface energies within 21% of measurement; compounds' are untested."}, "notes": ["The surface stress is rough: in our test on one face of a metal, it went from 0.8 to 1.9 N/m with the mesh and the thickness.", "The cut leaves half of one plane on each side, and a face that ends in a whole plane can have very different values.", "The slab's two sides end in the same planes, but their atoms may lie differently, so its energy and stress are their means, and any pair of numbers has one for each.", "The slab is bare and stoichiometric. A learned potential (PET-OMat) chose its cut and starting positions, from which r²SCAN relaxed it, with its middle held. A reconstruction may have been missed, and no other thickness was tried.", "The remaining notes are on the crystal's structure and ground state.", "r²SCAN binds monovalent Cu in oxides too weakly against divalent Cu and the metal, by about 0.1 eV for each Cu atom in our test against measurement. So it makes Cu₂O unstable against CuO and Cu, though the real one is stable.", "r²SCAN puts Cu's and Ag's filled d levels too high, so such a compound's gap is typically 0.8 to 1.5 eV too narrow, and can close."], "caution": "Some of these results are doubtful; see the notes after them.", "values": {"mean_surface_energy_J_per_m2": 0.82, "work_function_eV": null, "mean_tensile_surface_stress_averaged_over_directions_N_per_m": 0.1, "outer_atoms_move_out_from_slab_middle_A": [{"O": -0.15}, {"O": -0.17}]}, "structure": {"cell": {"a": 6.645, "b": 7.445, "c": 3.163}, "sites": [["Cu", "4a", 0, 0, 0], ["Cu", "4c", 0.25, 0.25, 0.25], ["O", "4e", 0, 0.25, 0.993]], "relaxed_in": "r²SCAN", "starting_structure": "a calculated one from the Open Quantum Materials Database", "slab": {"atoms": 36, "thickness_A": 14.9, "surface_cell": {"a": 5.23, "b": 6.33, "gamma": 107.6}}}, "ground_state": {"method": "r²SCAN", "program": "dft", "energy_above_hull_meV_per_atom": 148, "magnetic_order": "none"}, "notes_on_the_results": {"notes": ["The crystal has next to no gap, but the slab has one of 0.43 eV, and its Fermi level is taken at the middle of that. So its levels are unreliable, and aren't given as values.", "Relaxing forms new Cu–O bonds of 1.84 Å in place of severed ones.", "It moves Cu atoms by up to 1.2 Å, so the values are of a face that has rearranged, and may no longer end as it was cut.", "The cut breaks 12.7 Cu–Cu (2.62 Å) and 12.7 Cu–O (1.85 to 1.86 Å) bonds per nm², for the two new faces together.", "Another cut of this face gives 0.86 J/m².", "The remaining notes are on the crystal's structure and ground state.", "The crystal's relaxation began in space group Pnma with 12 atoms in the primitive cell, and ended within 0.03 Å of the higher symmetry of space group Imma.", "Another structure of this formula, a measured one (COD 9007497) in space group Pn-3m, lies 122 meV per atom below the crystal."]}, "run_times": {"this_property": ["The learned potential PET-OMat, first guess at the structure, which DFT may not use (6 atoms): 20 s on 4 vCPUs (Intel Xeon).", "The learned potential PET-OMat, screening and relaxations of candidate slabs, 3 runs (at most 112 atoms): from 88 s (1 face) to 6.5 min (12 faces) on 16 vCPUs, summing to 9.8 min.", "r²SCAN relaxation in a fixed cell, 4 runs (cell with vacuum): from 74 s (36 atoms, 42 k-points, 6 steps) to 2.1 min (60 atoms, 30 k-points, 5 steps) on 16 vCPUs (Intel Xeon), summing to 7.4 min.", "r²SCAN single point, 7 runs: from 43 s (12 atoms, 1,440 k-points) to 3.0 min (36 atoms, 99 k-points, cell with vacuum) on 16 vCPUs (Intel Xeon), summing to 12 min.", "r²SCAN single point with band energies, 4 runs (cell with vacuum): from 1.8 min (36 atoms, 99 k-points, bands at 29 k-points) to 3.1 min (60 atoms, 72 k-points, bands at 16 k-points) on 16 vCPUs (Intel Xeon), summing to 11 min.", "Together these used 11 vCPU-hours.", "These runs were for 4 cuts of its faces together."]}}